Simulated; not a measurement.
{"formula": "CsBr", "space_group": "Pm-3m", "property": "Seebeck coefficient against doping and temperature", "of": {"carriers": "electrons"}, "method": {"name": "Boltzmann equation at a constant relaxation time, on HSE06's bands with spin–orbit coupling", "program": "The DFT code and BoltzTraP2 26.3.1", "known_error": "In our only tests with gaps over 1 eV in r²SCAN, on three oxides and TiCoSb, whose gaps reach 2.2 eV, it fell short of all 14 measured coefficients, typically by a third. Our tests had bands that were fitted to HSE06's levels at fewer k-points."}, "notes": ["Each mass is that of one parabolic band with as many electrons and the same conductivity or Seebeck coefficient.", "While one sign of carrier conducts, the coefficient depends on how the relaxation time changes with energy, and not on its length. The second set of values has scattering in proportion to the density of states, which in doped crystals missed measurements by more, nearly always falling short, and sometimes had the wrong sign.", "Doping only moves the Fermi level in the static crystal's bands, which is crude at 10²¹ per cm³. Phonon drag and polarons are left out, and whether the crystal can be so doped or so heated isn't calculated.", "The remaining notes are on the crystal's structure and ground state.", "The gap of a halide in r²SCAN+rVV10 is typically 25 to 35% too narrow, by our tests."], "caution": "Some of these results are doubtful; see the notes after them.", "structure": {"cell": {"a": 4.261}, "sites": [["Cs", "1a", 0, 0, 0], ["Br", "1b", 0.5, 0.5, 0.5]], "relaxed_in": "r²SCAN+rVV10", "starting_structure": "a measured one from the Crystallography Open Database"}, "values": {"net_doping_per_cm3": [1e+18, 1e+19, 1e+20, 1e+21], "seebeck_coefficient_microvolt_per_K": {"300 K": [-340, -158, -55, null], "600 K": [-443, -253, -121, null], "900 K": [-529, -337, -184, null]}, "seebeck_coefficient_with_scattering_by_density_of_states_microvolt_per_K": {"300 K": [-294, -118, 11, null], "600 K": [-379, -189, -24, null], "900 K": [-433, -238, -64, null]}, "conductivity_over_relaxation_time_1e18_per_ohm_m_s": {"300 K": [0.091, 0.89, 8.1, null], "600 K": [0.086, 0.85, 7.5, null], "900 K": [0.078, 0.77, 6.9, null]}, "fermi_level_above_the_conduction_band_bottom_eV": {"300 K": [-0.04, 0.04, 0.23, null], "600 K": [-0.13, 0.0, 0.2, null], "900 K": [-0.26, -0.07, 0.15, null]}, "conductivity_mass_in_electron_masses": {"300 K": [0.31, 0.32, 0.35, null], "600 K": [0.33, 0.33, 0.38, null], "900 K": [0.36, 0.37, 0.41, null]}, "seebeck_mass_in_electron_masses": {"300 K": [0.3, 0.31, 0.4, null], "600 K": [0.34, 0.35, 0.49, null], "900 K": [0.44, 0.45, 0.6, null]}, "highest_power_factor_over_relaxation_time_1e10_W_per_m_K2_s": {"300 K": 6.1, "600 K": 23, "900 K": 48}, "doping_at_that_power_factor_per_cm3": {"300 K": 7e+20, "600 K": 9e+20, "900 K": 1e+21}, "seebeck_coefficient_at_that_power_factor_microvolt_per_K": {"300 K": -41, "600 K": -69, "900 K": -97}, "with_a_coefficient_of_at_least_100_microvolt_per_K": {"highest_power_factor_over_relaxation_time_1e10_W_per_m_K2_s": {"300 K": 2.3, "600 K": 17, "900 K": 48}, "doping_at_that_power_factor_per_cm3": {"300 K": 2e+19, "600 K": 3e+20, "900 K": 9e+20}, "seebeck_coefficient_at_that_power_factor_microvolt_per_K": {"300 K": -113, "600 K": -100, "900 K": -100}}, "gap_of_these_bands_eV": 5.58}, "ground_state": {"method": "r²SCAN+rVV10", "program": "dft", "energy_above_hull_meV_per_atom": 0, "magnetic_order": "none"}, "notes_on_the_results": {"notes": ["HSE06's levels were calculated at every k-point. A rough fit to them, from r²SCAN's bands, served only to choose the first of those k-points.", "The bands have a gap of 5.58 eV, against a gap of 5.20 eV in r²SCAN with spin–orbit coupling.", "Within 0.3 eV of their bottom, the conduction bands have minima at Γ (one valley) and at Γ (one valley, shared by 2 bands, 0.26 eV higher).", "The sums count the calculated bands' states within 1.2 eV of the band edges, with BoltzTraP2's limit on the Fermi function's argument (fd._FD_XMAX) set to 60. For the second set, our script finds the mean squared velocity at each energy in bins of 0.005 meV, on up to eight randomly shifted k-meshes.", "BoltzTraP2 interpolated the bands from 79 k-points that symmetry leaves distinct, and misses further points near the edges by about 1 meV. As a check, the sums were repeated with those further points in the interpolation, with other random shifts. That changes the given tables of Seebeck coefficients and conductivities by 3% or less, with a coefficient's size taken as at least 86 μV/K and at most 500.", "A null Seebeck coefficient at one doping is where the Fermi level would lie over 0.5 eV beyond the gap, which wasn't calculated.", "The highest power factor is sought among the dopings of 10¹⁷ to 10²¹ per cm³ that give the coefficient the carriers' own sign, and leave the Fermi level within 0.5 eV of the gap. At 600 and 900 K it is still rising at one of those limits. At 300, 600 and 900 K its coefficient is under 100 μV/K in size, so the carriers' own conduction of heat would leave a poor thermoelectric.", "The remaining notes are on the crystal's structure and ground state.", "Only estimates put some other structures of this formula higher, so one may still be lower. They rest on stored DFT results in the DFT code's r²SCAN, shifted by a fit to the scale of the DFT code's r²SCAN+rVV10. Only the shift depends on structures that a learned potential relaxed."]}, "run_times": {"this_property": ["r²SCAN single point, 2 runs (2 atoms): 4 s (108 k-points) and 5 s (500 k-points) on 4 vCPUs (AMD EPYC).", "r²SCAN single point with band energies, 2 runs (2 atoms, 108 k-points): 4 s (bands at 2 k-points) and 5 s (bands at 48 k-points) on 4 vCPUs (AMD EPYC).", "r²SCAN+SOC single point with band energies, 6 runs (2 atoms, 108 k-points): from 4 s (bands at 11 k-points) to 7 s (bands at 67 k-points) on 4 vCPUs (AMD EPYC), summing to 31 s.", "Gaussian-process model of a hybrid's correction to the bands, 5 runs: 1 to 2 s each on 4 vCPUs, summing to 6 s.", "HSE06+SOC single point with band energies, 4 runs (2 atoms, 54 k-points, light settings): from 9 s (bands at 20 k-points) to 13 s (bands at 18 k-points) on 16 vCPUs (AMD EPYC), summing to 46 s.", "HSE06+SOC single point with band energies (2 atoms, 54 k-points, bands at 114 k-points, light settings): 2.5 min on 4 vCPUs (Intel Xeon).", "BoltzTraP2, band interpolation and Boltzmann transport, 2 runs (2 atoms, 6 bands): 18 s (103 irreducible k-points) and 19 s (79 irreducible k-points) on 4 vCPUs (AMD EPYC).", "BoltzTraP2, band interpolation and search for valleys (2 atoms, 6 bands, 79 irreducible k-points): 3 s on 4 vCPUs (AMD EPYC).", "Together these used 29 vCPU-minutes."]}}